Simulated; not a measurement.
{"title": "Si₂H₆(g) → SiH₃* + SiH₃*, at an atom of a step's edge and a top atom bonded to it (bare C and bare Si) on otherwise H-covered 4H-SiC(0001) with bilayer steps", "sort": "dissociative adsorption", "process": "epitaxy on 4H-SiC from the vapour, or its doping, pretreatment or contamination", "equation": "Si₂H₆(g) → SiH₃* + SiH₃*", "surface": "H-covered 4H-SiC(0001) with bilayer steps: the face that ends in Si, with a strip of the top bilayer, four zigzag chains wide, that runs along ⟨11-20⟩ and repeats every eight. The slab is two atomic layers thinner between the strips. The site is at the edge that ends in atoms with one dangling bond each. At the other edge, a top atom of Si is bonded to the lower terrace, and one of C bears two H. The terraces are far narrower than an off-axis wafer's, and only one of the polytype's two sorts of bilayer is on top. Each dangling bond bears H, except at the reacting site. The site is an atom of a step's edge and a top atom bonded to it (C and Si), which are bare. What it costs to uncover a site isn't counted. In the equation, * marks a group on the surface.", "molecules": ["disilane"], "series": [{"series": "dissociative adsorption, as the reaction changes (crystal: 4H-SiC; face: (0001) with bilayer steps; cover of the other sites: H; at an atom of a step's edge and a top atom bonded to it (bare C and bare Si))", "what_changes": "the reaction", "here": "Si₂H₆(g) → SiH₃* + SiH₃*"}, {"series": "dissociative adsorption, as the site changes (reaction: Si₂H₆(g) → SiH₃* + SiH₃*; crystal: 4H-SiC; face: (0001) with bilayer steps; cover of the other sites: H)", "what_changes": "the site", "here": "at an atom of a step's edge and a top atom bonded to it (bare C and bare Si)"}, {"series": "dissociative adsorption, as the face changes (reaction: Si₂H₆(g) → SiH₃* + SiH₃*; crystal: 4H-SiC; cover of the other sites: H; site: an atom of a step's edge and a top atom bonded to it)", "what_changes": "the face", "here": "(0001) with bilayer steps, at an atom of a step's edge and a top atom bonded to it (bare C and bare Si)"}], "method": {"slab": "The slab has 6 atomic layers, and was built at the bulk's r²SCAN+rVV10 lattice constants. Its lowest two layers are held, as is the underside's ending of H. The top's reconstruction and cover were chosen, and weren't tested against others. For this record DFT relaxed all but the 96 held atoms of the slab's 222 (Si₈₀C₈₀H₆₂), in a periodic cell of 12.30 by 21.30 Å at 90° (2.62 nm²) that is 25 Å high.", "dft": "Plane-wave PAW DFT in our DFT code, with a cutoff of 510 eV (around which the plane waves fade out), the single k-point (0.25, 0.25), Gaussian smearing of 0.02 eV and a dipole correction. Each gas is one molecule in a box, at the same cutoff. Structures were converged on r²SCAN+rVV10's own forces, to 0.03 eV/Å unless a doubt says otherwise, by our optimiser, in which a learned potential only chooses the next point. Each energy is then a single point with a search for lower electronic states, magnetic ones included. The values in HSE06-D3(BJ), rev-vdW-DF2, RPBE and ωB97M-V are such single points on r²SCAN+rVV10's structures, and not those methods' own minima or saddles. RPBE has no dispersion term, so can put a state that dispersion binds, as it does a large adsorbed molecule, far too high.", "search": "Paths were searched with the potential PET-MAD (PET-MAD-S 1.6, learned from r²SCAN without spin), with D3(BJ) added. From 2 choices of reacting atoms it relaxed 286 poses with the bonds half made, tried to climb from 18 of them to saddles, and drove the bonds from 30 other starts, and found 32 paths, repeats included. The choices were of these sorts: SiH₃ goes to the C atom and SiH₃ to the Si atom; SiH₃ goes to the Si atom and SiH₃ to the C atom. 2 of the lowest paths were then tried in DFT. A path, or another reaction altogether, may exist.", "zero_point_terms": "They are harmonic, from the vibrations of 18 atoms at and around the reacting bonds, with all the others held. Each is for r²SCAN+rVV10's own states, and needn't suit a method whose value is between others.", "warnings": "The optimiser's points go through the program's interface for dynamics, which can warn of a trajectory's energy whenever the search jumps to an unrelated structure. A real change of electronic state at a given structure shows against its single point, and is then listed as a doubt."}, "known_errors": ["This sort of step missed our check against measurements. Against 3 measured activation energies of hydrides' and HCl's sticking on Si(001) and Ge(001), with zero-point terms added and the lowest of our mechanisms for each, r²SCAN+rVV10 was off by 0.33 eV on average (98% of their mean size), and too low in each. On the same structures the error was 0.26 eV (77%) in HSE06-D3(BJ), 0.21 eV (62%) in rev-vdW-DF2, 0.19 eV (57%) in RPBE. An apparent activation energy of sticking is only a rough measure of the saddle's energy from the gas.", "In 94 random steps of this kind, a second search with two to four times the tries found a path more than 0.1 eV lower, or one with no barrier, in 6, where barriers averaged 1.0 eV. Six slower ones hadn't ended, and neither search can find a mechanism that wasn't among its routes.", "On our structures, mostly of non-metals, VASP's single points repeated 133 of r²SCAN+rVV10's barriers to 0.008 eV on average (1% of their mean size), and 159 reaction energies to 0.012 eV (1%). A finer k-mesh moved such values by under 0.01 eV on average (under 1%), and by 0.17 eV at most.", "Energies are electronic ones, extrapolated to no smearing, with no zero-point, thermal or entropy terms and no spin–orbit coupling. They hold for this slab and coverage, and the slab's size wasn't varied for this case."], "reacting_bonds": {"where_the_product's_search_began": "SiH₃ goes to the C atom and SiH₃ to the Si atom", "bonds_to_form": ["Si223–C30", "Si224–Si15"], "bonds_to_break": ["Si223–Si224"]}, "outcome": "No path for this step was found, so the barrier is unknown. One search ended thus: “It reacted in another way first.” The product is the lowest that a separate search with the potential found, relaxed by DFT.", "values": [{"quantity": "barrier", "definition": "No path was found.", "eV": null}, {"quantity": "adsorption energy", "definition": "The energy of the adsorbed complex less that of the reactants apart. It's negative where the gas binds, before it reacts. Only places near the reacting sites were searched.", "eV": {"r²SCAN+rVV10": -0.7, "HSE06-D3(BJ)": -0.9, "rev-vdW-DF2": -0.65, "RPBE": 0.05, "ωB97M-V": -0.78}, "agreement": "The slab's 4 methods with dispersion agree on the sign, and span 0.25 eV, or 36% of r²SCAN+rVV10's value. RPBE, without dispersion, has the opposite sign to r²SCAN+rVV10.", "zero_point_term_to_add_eV": {"r²SCAN+rVV10": 0.05}}, {"quantity": "reaction energy", "definition": "The energy of the surface after the step less that of the reactants apart. It's negative where the step releases energy.", "eV": {"r²SCAN+rVV10": -2.59, "HSE06-D3(BJ)": -2.95, "rev-vdW-DF2": -2.47, "RPBE": -1.43, "ωB97M-V": -2.83}, "agreement": "The slab's 4 methods with dispersion agree on the sign, and span 0.48 eV, or 19% of r²SCAN+rVV10's value. RPBE, without dispersion, has the same sign as r²SCAN+rVV10.", "zero_point_term_to_add_eV": {"r²SCAN+rVV10": 0.12}}], "states": {"about": "All of these are r²SCAN+rVV10's, unless a key names another method. An atom's number is its place in the cell, and a bonded neighbour is any atom within about 1.3 times the sum of the covalent radii, which at a saddle can be a mere contact. Energies count from the surface before the step, with any arriving gas far away. Stiff vibrations are the harmonic ones above 1300 cm⁻¹, of the atoms around the reacting bonds alone. Bader's charges are left out where their basins were doubtful, and on a slab with covalent bonds between like atoms, where their signs can mislead. Löwdin's are on another scale, and are too positive by the electrons that their orbitals miss, as their mean shows. A slab's gap and edges are those of the whole thin slab at its k-points, surface states and underside included, so they aren't the material's own. Those points omit Γ, so they can overstate even the slab's gap, and serve only to compare states. Where a molecule has no bound empty level, its LUMO is a state of its box. The dipole is the whole cell's, and is positive where its positive end is on top.", "in_order": [{"state": "the surface before the step", "is": "a minimum", "stiff_vibrations_per_cm": [2166, 3039], "bonded_neighbours_Å": {"Si15": "C30 1.73, C31 1.83, C27 1.84", "C30": "Si15 1.73, Si14 1.83, Si46 1.84"}, "loewdin_charges_e": {"Si15": 1.16, "C30": -1.04, "mean of all atoms": 0.04}, "gap_eV": {"r²SCAN+rVV10": 2.05, "HSE06-D3(BJ)": 2.69}, "band_edges_from_the_vacuum_eV": {"r²SCAN+rVV10": {"highest_filled": -5.47, "lowest_empty": -3.43}, "HSE06-D3(BJ)": {"highest_filled": -5.84, "lowest_empty": -3.14}}, "dipole_e_Å": -2.35}, {"state": "the arriving gas", "is": "a molecule of Si₂H₆", "lengths_Å": {"Si223–Si224": 2.34}, "stiff_vibrations_per_cm": [2209, 2214, 2215, 2216, 2224, 2225], "bonded_neighbours_Å": {"Si223": "H228 1.48, H229 1.48, H230 1.48, Si224 2.34", "Si224": "H227 1.48, H226 1.48, H225 1.48, Si223 2.34"}, "loewdin_charges_e": {"Si223": 0.4, "Si224": 0.4, "mean of all atoms": 0.05}, "homo_lumo_gap_eV": {"r²SCAN+rVV10": 7.19, "HSE06-D3(BJ)": 7.45}}, {"state": "the adsorbed complex", "is": "a minimum off the path, the lowest that was found with the gas whole, which may lie at another site", "energy_eV": -0.7, "lengths_Å": {"Si223–Si224": 2.34, "H225–Si15": 1.8, "Si224–Si15": 3.1}, "stiff_vibrations_per_cm": [1929, 2115, 2174, 2222, 2245, 2248, 2271, 3021], "bonded_neighbours_Å": {"Si15": "C30 1.75, C31 1.84, C27 1.86, H225 1.80", "Si223": "H230 1.48, H229 1.48, H228 1.49, Si224 2.34", "Si224": "H227 1.48, H226 1.48, H225 1.55, Si223 2.34", "H225": "Si224 1.55, Si15 1.80"}, "loewdin_charges_e": {"Si15": 1.13, "Si223": 0.43, "Si224": 0.49, "H225": -0.12, "mean of all atoms": 0.04}, "gap_eV": {"r²SCAN+rVV10": 2.39, "HSE06-D3(BJ)": 3.01}, "dipole_e_Å": -1.99, "other_bonds_since_the_reactants": "Si15–H225 formed"}, {"state": "the surface after the step", "is": "a minimum", "energy_eV": -2.59, "lengths_Å": {"Si223–C30": 1.91, "Si224–Si15": 2.39, "Si223–Si224": 3.47}, "stiff_vibrations_per_cm": [2185, 2193, 2203, 2210, 2222, 2228, 2299, 3016], "bonded_neighbours_Å": {"Si15": "C31 1.89, C27 1.89, C30 1.91, Si224 2.39", "C30": "Si14 1.90, Si223 1.91, Si15 1.91, Si46 1.92", "Si223": "H229 1.47, H230 1.49, H228 1.49, C30 1.91", "Si224": "H225 1.48, H227 1.48, H226 1.48, Si15 2.39"}, "loewdin_charges_e": {"Si15": 0.83, "C30": -0.98, "Si223": 0.68, "Si224": 0.33, "mean of all atoms": 0.04}, "gap_eV": {"r²SCAN+rVV10": 3.34, "HSE06-D3(BJ)": 3.96}, "band_edges_from_the_vacuum_eV": {"r²SCAN+rVV10": {"highest_filled": -5.99, "lowest_empty": -2.66}, "HSE06-D3(BJ)": {"highest_filled": -6.38, "lowest_empty": -2.42}}, "dipole_e_Å": -2.45}]}, "structures": {"about": "Positions in Å of the reacting groups and the atoms that hold them, with the vacuum along +z. The slab is periodic in its plane, so two bonded atoms may be printed a cell apart. The minima and saddles are r²SCAN+rVV10's.", "the surface before the step": "Si14 3.11 8.79 12.74; Si15 6.09 8.81 12.42; C27 6.16 6.98 12.16; C30 4.60 9.64 12.12; C31 7.69 9.64 12.12; Si46 4.61 9.77 10.28", "the surface after the step": "Si14 3.07 8.75 12.76; Si15 6.16 8.75 12.81; C27 6.15 6.99 12.13; C30 4.61 9.71 12.21; C31 7.69 9.62 12.13; Si46 4.62 9.77 10.30; Si223 4.63 11.21 13.39; Si224 6.22 8.72 15.20; H225 6.47 7.37 15.75; H226 7.30 9.63 15.68; H227 4.93 9.21 15.75; H228 5.90 11.20 14.16; H229 4.53 12.57 12.84; H230 3.50 11.06 14.35"}, "run_times": ["relaxations with the learned potential PET-MAD and D3(BJ) (222 atoms): 56 s on 8 vCPUs (AMD EPYC).", "search for the step's paths with the learned potential PET-MAD and D3(BJ), 2 runs (230 atoms): 8,765 to 10,971 s each on 16 vCPUs (AMD EPYC).", "r²SCAN+rVV10 relaxation in our DFT code, with the learned potential PET-MAD choosing the steps, 8 runs (222 to 230 atoms): 88 to 317 s each on 16 vCPUs (AMD EPYC, Intel Xeon).", "r²SCAN+rVV10 single point in our DFT code, with a search for lower electronic states, 8 runs (222 to 230 atoms): 149 to 494 s each on 16 vCPUs (AMD EPYC, AMD EPYC 9755, Intel Xeon).", "r²SCAN+rVV10 relaxation of a molecule in our DFT code, with the learned potential PET-MAD choosing the steps (8 atoms): 16 s on 8 vCPUs (AMD EPYC).", "r²SCAN+rVV10 single point of a molecule in our DFT code, with a search for lower electronic states (8 atoms): 25 s on 8 vCPUs (AMD EPYC).", "r²SCAN+rVV10 search for saddles and their ends in our DFT code, with the learned potential PET-MAD choosing the steps, 2 runs (230 atoms): 2,376 to 6,943 s each on 16 vCPUs (AMD EPYC, Intel Xeon).", "search for the lowest product with the learned potential PET-MAD and D3(BJ) (230 atoms): 918 s on 16 vCPUs (AMD EPYC).", "rev-vdW-DF2 single point of a molecule in our DFT code, with a search for lower electronic states (8 atoms): 11 s on 8 vCPUs (AMD EPYC).", "RPBE single point of a molecule in our DFT code, with a search for lower electronic states (8 atoms): 6 s on 8 vCPUs (AMD EPYC).", "HSE06-D3(BJ) single point of a molecule in our DFT code, with a search for lower electronic states (8 atoms): 13 s on 8 vCPUs (AMD EPYC).", "ωB97M-V single point of a molecule in our DFT code, with a search for lower electronic states (8 atoms): 54 s on 8 vCPUs (AMD EPYC).", "rev-vdW-DF2 single point in our DFT code, with a search for lower electronic states, 4 runs (222 to 230 atoms): 166 to 243 s each on 16 vCPUs (AMD EPYC, AMD EPYC 9755).", "RPBE single point in our DFT code, with a search for lower electronic states, 4 runs (222 to 230 atoms): 95 to 123 s each on 16 vCPUs (AMD EPYC).", "HSE06-D3(BJ) single point in our DFT code, with a search for lower electronic states (222 atoms): 24 s on one H200.", "ωB97M-V single point in our DFT code, with a search for lower electronic states (222 atoms): 98 s on one H200.", "HSE06-D3(BJ) single point in our DFT code, with a search for lower electronic states, 2 runs (230 atoms): 1,414 to 2,704 s each on 16 vCPUs (Intel Xeon).", "a run of our DFT code that needed more memory, 2 runs (230 atoms): 1,712 to 2,888 s each on 16 vCPUs (AMD EPYC, AMD EPYC 9755).", "ωB97M-V single point in our DFT code, with a search for lower electronic states, 2 runs (230 atoms): 3,467 to 4,109 s each on 32 vCPUs (AMD EPYC 9755, Intel Xeon).", "r²SCAN+rVV10 force constants by finite differences in our DFT code, 4 runs (222 to 230 atoms): 1,311 to 3,896 s each on 16 vCPUs (AMD EPYC, AMD EPYC 9755, Intel Xeon).", "r²SCAN+rVV10 force constants by finite differences in our DFT code (8 atoms): 80 s on 8 vCPUs (AMD EPYC).", "HSE06-D3(BJ) single point in our DFT code, with a search for lower electronic states (230 atoms): 27 s on one H100.", "ωB97M-V single point in our DFT code, with a search for lower electronic states (230 atoms): 96 s on one H100."]}